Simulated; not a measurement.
{"material": "ScIr on SiGe(110)", "family": "metallic compounds on silicon and germanium", "design": {"semiconductor": "SiGe", "face": "(110)", "contact": "ScIr"}, "name": "ScIr on SiGe(110)", "semiconductor": "SiGe", "semiconductor_face": "(110)", "contact": "ScIr", "contact_structure": "relaxed from COD 1537629", "contact_space_group": "Pm-3m", "spin": "none, so any magnetic order is left out", "terminating_element": null, "segregated_element": null, "method": "Periodic cells of alternating semiconductor and contact, each with two interfaces and its own orientation of the contact, which takes the strain. The learned potential PET-MAD chose each cell's endings and arrangement. Our DFT code then relaxed all but the semiconductor's middle in r²SCAN (PAW, 480 eV). A barrier joins r²SCAN's Fermi level to the bulk's HSE06 band edges through the electrostatic potential in that middle, with spin–orbit coupling in the valence edge. It and the interface energy are means of the cell's two interfaces. The interface energy is against the bulk semiconductor and the strained contact, whose strain energy is the learned potential's, at the chemical potentials given, which are in the middle of any range that is left free, and against the pure element for any added atoms. That with no reservoir has each cell at the potentials that favour it least, of those that the two crystals allow. A relaxation has settled once its forces are under 0.12 eV/Å and the next step promises under 0.03 eV, or once they are under 0.35 eV/Å and two steps have gained under 0.03 eV.", "check_against_measurements": {"summary": "This method failed its comparison with measurements on such contacts. Against published barriers of 12 compound contacts on Si and Ge, half of them sputtered nitrides and most with one reading, it was 0.30 eV off (root mean square). The difference between two contacts was 0.36 eV off, which is worse than the 0.26 eV of predicting none, and had the right sign in only 7 of 18 pairs that differ by 0.2 eV or more. Three of the nitrides, including the worst miss, had an amorphous layer at the interface, which the calculation lacks, but it fails without them too. SiGe and interface energies are unchecked. So these values are this method's, and aren't known to be a real contact's.", "properties": {}}, "notes": ["every interface is clean and at 0 K; the search lets the outer 3 to 4 Å of each crystal mix, which for a reactive metal can take up most or all of the contact, as that may be only 11 Å thick", "the search is short and can miss the lowest arrangement, and the barriers have no image lowering or band bending", "the k-mesh is shifted to leave out the zone's centre, so states at a band's very edge aren't sampled; a negative barrier means that the Fermi level lies in the band, and its size is rough", "VASP supplied the band edges' small steps from the k-mesh to the true extrema, and the spin–orbit shift", "SiGe is an ordered crystal, which stands for the alloy with equal parts"], "caution": "Some of these results are doubtful; see the notes after them.", "electron_barrier_eV": 0.58, "hole_barrier_eV": 0.45, "hse06_band_gap_eV": 1.03, "interface_energy_J_per_m2": 0.51, "interface_energy_with_no_reservoir_J_per_m2": 0.83, "values_are": "means over the cells", "cells_without_a_result": 0, "barrier_standard_error_eV": 0.16, "barrier_standard_error_is": "from these cells' scatter", "chemical_potentials_against_the_elements_eV": {"Si": 0.01, "Ge": 0.01, "Sc": -1.14, "Ir": -1.14}, "cells": [{"contact_face": "(110)", "contact_strains_percent": [-0.3, -0.3], "area_angstrom2": 43.5, "formula": "Ge27Ir16Sc18Si26", "electron_barrier_eV": 0.74, "hole_barrier_eV": 0.29, "interface_energy_J_per_m2": 0.37, "k_mesh": [6, 4, 1], "largest_force_eV_per_angstrom": 0.106, "relaxation_settled": true, "thickest_mixed_layer_angstrom": 2.3, "contact_atoms": 34, "contact_atoms_over_3.6_angstrom_from_the_semiconductors": 14, "structure_from_the_learned_potential": {"lattice_angstrom": [[0.0, 5.545, 0.0], [-7.841, 0.0, 0.0], [0.622, 2.285, 38.865]], "species": ["Sc", "Sc", "Ir", "Sc", "Ir", "Ir", "Si", "Si", "Sc", "Ge", "Sc", "Sc", "Ir", "Ir", "Ge", "Ge", "Si", "Si", "Ge", "Si", "Si", "Ge", "Ge", "Si", "Si", "Ge", "Ge", "Si", "Si", "Ge", "Ge", "Si", "Si", "Ge", "Ge", "Si", "Si", "Ge", "Ge", "Si", "Si", "Ge", "Ge", "Si", "Si", "Ge", "Ge", "Si", "Si", "Ge", "Ge", "Ge", "Ge", "Si", "Si", "Si", "Ge", "Si", "Ge", "Ge", "Si", "Ge", "Si", "Sc", "Sc", "Sc", "Ir", "Ge", "Ir", "Ir", "Ir", "Ir", "Sc", "Sc", "Sc", "Ir", "Ir", "Ir", "Sc", "Sc", "Sc", "Ir", "Ir", "Ir", "Sc", "Sc", "Sc"], "cartesian_positions_angstrom": [[-6.219, 2.265, -15.738], [-3.629, 4.024, -15.645], [-0.981, 3.03, -15.719], [-0.882, 0.252, -15.577], [-3.522, 1.236, -15.656], [-6.018, 5.208, -14.724], [-7.557, 3.704, -13.769], [-4.781, 1.341, -13.626], [-2.178, 2.5, -13.383], [-2.531, 5.36, -13.232], [-7.373, 0.877, -12.492], [-5.167, 3.97, -12.248], [-0.121, 3.438, -11.47], [-3.976, 1.455, -11.453], [-2.585, 3.662, -10.986], [-6.183, 1.961, -10.199], [-1.681, 1.524, -10.074], [-7.76, 5.337, -9.975], [-3.755, 5.366, -9.72], [-1.886, 2.72, -7.949], [-5.942, 2.795, -7.911], [-0.002, 4.244, -7.814], [-3.904, 4.058, -7.712], [-3.914, 0.016, -5.859], [-0.004, 0.025, -5.852], [-5.887, 1.399, -5.924], [-1.947, 1.405, -5.911], [-1.96, 2.772, -3.921], [-5.881, 2.772, -3.921], [-3.921, 4.158, -3.921], [0.0, 4.158, -3.921], [0.0, 0.0, -1.96], [-3.921, 0.0, -1.96], [-1.96, 1.386, -1.96], [-5.881, 1.386, -1.96], [-5.881, 2.772, 0.0], [-1.96, 2.772, 0.0], [0.0, 4.158, 0.0], [-3.921, 4.158, 0.0], [-3.921, 0.0, 1.96], [0.0, 0.0, 1.96], [-5.881, 1.386, 1.96], [-1.96, 1.386, 1.96], [-1.96, 2.772, 3.921], [-5.881, 2.772, 3.921], [-3.921, 4.158, 3.921], [0.0, 4.158, 3.921], [-0.002, -0.004, 5.893], [-3.926, 0.001, 5.876], [-1.96, 1.384, 5.88], [-5.885, 1.389, 5.896], [-3.927, 4.154, 7.83], [-7.844, 4.156, 7.865], [-1.963, 2.77, 7.841], [-5.891, 2.771, 7.873], [-3.94, 5.567, 9.764], [-1.96, 1.36, 9.785], [-7.838, 5.527, 9.846], [-5.897, 1.395, 9.847], [-3.94, 4.189, 11.693], [-1.996, 2.739, 11.749], [-0.036, 4.272, 11.89], [-5.819, 2.579, 11.959], [-2.962, 0.73, 13.813], [-5.652, 4.52, 13.967], [-0.271, 2.462, 13.977], [-5.505, 1.682, 14.149], [-2.938, 3.502, 14.164], [-0.441, 5.311, 14.179], [-4.257, 5.334, 16.273], [-1.679, 1.661, 16.266], [-6.88, 3.49, 16.341], [-6.888, 0.718, 16.366], [-4.292, 2.558, 16.39], [-1.632, 4.436, 16.404], [-5.58, 1.652, 18.682], [-2.978, 3.476, 18.646], [-0.343, 5.373, 18.665], [-5.575, 4.423, 18.624], [-2.964, 0.727, 18.62], [-0.358, 2.574, 18.622], [-4.255, 5.325, 20.892], [-1.667, 1.652, 20.954], [-6.897, 3.532, 20.907], [-4.314, 2.548, 20.993], [-1.666, 4.405, 20.888], [-6.879, 0.773, 20.935]]}, "structure_relaxed_in_r2scan": {"lattice_angstrom": [[0.0, 5.545, 0.0], [-7.841, 0.0, 0.0], [0.601, 2.267, 38.903]], "species": ["Sc", "Sc", "Ir", "Sc", "Ir", "Ir", "Si", "Si", "Sc", "Ge", "Sc", "Sc", "Ir", "Ir", "Ge", "Ge", "Si", "Si", "Ge", "Si", "Si", "Ge", "Ge", "Si", "Si", "Ge", "Ge", "Si", "Si", "Ge", "Ge", "Si", "Si", "Ge", "Ge", "Si", "Si", "Ge", "Ge", "Si", "Si", "Ge", "Ge", "Si", "Si", "Ge", "Ge", "Si", "Si", "Ge", "Ge", "Ge", "Ge", "Si", "Si", "Si", "Ge", "Si", "Ge", "Ge", "Si", "Ge", "Si", "Sc", "Sc", "Sc", "Ir", "Ge", "Ir", "Ir", "Ir", "Ir", "Sc", "Sc", "Sc", "Ir", "Ir", "Ir", "Sc", "Sc", "Sc", "Ir", "Ir", "Ir", "Sc", "Sc", "Sc"], "cartesian_positions_angstrom": [[-6.19, 2.217, -15.789], [-3.623, 4.07, -15.692], [-0.93, 3.041, -15.711], [-0.886, 0.265, -15.597], [-3.526, 1.303, -15.652], [-6.04, 5.209, -14.718], [-7.532, 3.673, -13.775], [-4.756, 1.256, -13.626], [-2.158, 2.515, -13.412], [-2.566, 5.395, -13.262], [-7.394, 0.805, -12.446], [-5.175, 3.94, -12.255], [-0.084, 3.454, -11.482], [-3.99, 1.509, -11.458], [-2.533, 3.656, -10.995], [-6.165, 1.956, -10.189], [-1.722, 1.511, -10.041], [-7.78, 5.36, -9.947], [-3.694, 5.365, -9.764], [-1.911, 2.704, -7.921], [-5.957, 2.781, -7.908], [-0.024, 4.226, -7.812], [-3.921, 4.066, -7.724], [-3.924, 0.013, -5.859], [-0.011, 0.014, -5.851], [-5.897, 1.396, -5.918], [-1.955, 1.394, -5.896], [-1.96, 2.772, -3.921], [-5.881, 2.772, -3.921], [-3.921, 4.158, -3.921], [0.0, 4.158, -3.921], [0.0, 0.0, -1.96], [-3.921, 0.0, -1.96], [-1.96, 1.386, -1.96], [-5.881, 1.386, -1.96], [-5.881, 2.772, 0.0], [-1.96, 2.772, 0.0], [0.0, 4.158, 0.0], [-3.921, 4.158, 0.0], [-3.921, 0.0, 1.96], [0.0, 0.0, 1.96], [-5.881, 1.386, 1.96], [-1.96, 1.386, 1.96], [-1.96, 2.772, 3.921], [-5.881, 2.772, 3.921], [-3.921, 4.158, 3.921], [0.0, 4.158, 3.921], [-0.003, -0.003, 5.89], [-3.924, -0.004, 5.881], [-1.964, 1.387, 5.881], [-5.884, 1.387, 5.893], [-3.93, 4.153, 7.841], [-7.844, 4.153, 7.855], [-1.962, 2.766, 7.848], [-5.891, 2.77, 7.866], [-3.944, 5.576, 9.772], [-1.948, 1.356, 9.792], [-7.831, 5.52, 9.829], [-5.904, 1.408, 9.847], [-3.933, 4.163, 11.687], [-1.98, 2.751, 11.736], [-0.021, 4.264, 11.874], [-5.83, 2.593, 11.954], [-2.963, 0.738, 13.79], [-5.653, 4.523, 13.962], [-0.27, 2.465, 13.976], [-5.5, 1.656, 14.124], [-2.941, 3.511, 14.166], [-0.436, 5.337, 14.14], [-4.26, 5.342, 16.267], [-1.669, 1.661, 16.265], [-6.881, 3.492, 16.326], [-6.886, 0.721, 16.349], [-4.292, 2.561, 16.38], [-1.625, 4.445, 16.39], [-5.572, 1.649, 18.652], [-2.966, 3.488, 18.641], [-0.343, 5.36, 18.649], [-5.576, 4.424, 18.624], [-2.959, 0.729, 18.621], [-0.351, 2.57, 18.62], [-4.25, 5.334, 20.932], [-1.654, 1.652, 20.969], [-6.904, 3.516, 20.933], [-4.3, 2.554, 20.958], [-1.66, 4.41, 20.899], [-6.866, 0.764, 20.944]]}}, {"contact_face": "(111)", "contact_strains_percent": [-0.3, -2.4], "area_angstrom2": 87.0, "formula": "Ge50Ir32Sc34Si52", "electron_barrier_eV": 0.42, "hole_barrier_eV": 0.61, "interface_energy_J_per_m2": 0.65, "k_mesh": [4, 2, 1], "largest_force_eV_per_angstrom": 0.079, "relaxation_settled": true, "thickest_mixed_layer_angstrom": 2.1, "contact_atoms": 66, "contact_atoms_over_3.6_angstrom_from_the_semiconductors": 35, "structure_from_the_learned_potential": {"lattice_angstrom": [[-7.841, 0.0, 0.0], [-3.921, -11.089, 0.0], [1.679, -4.015, 37.03]], "species": ["Ir", "Ir", "Ir", "Ir", "Ir", "Sc", "Sc", "Sc", "Sc", "Sc", "Ir", "Ir", "Ir", "Ir", "Si", "Si", "Ir", "Sc", "Sc", "Sc", "Ir", "Sc", "Si", "Si", "Ir", "Ge", "Ge", "Ge", "Ge", "Si", "Si", "Ge", "Ge", "Si", "Ge", "Ge", "Si", "Ge", "Si", "Ge", "Si", "Si", "Si", "Ge", "Ge", "Si", "Si", "Si", "Si", "Ge", "Ge", "Ge", "Ge", "Si", "Si", "Si", "Si", "Ge", "Ge", "Ge", "Ge", "Si", "Si", "Si", "Si", "Ge", "Ge", "Ge", "Ge", "Si", "Si", "Si", "Si", "Ge", "Ge", "Ge", "Ge", "Si", "Si", "Si", "Si", "Ge", "Ge", "Ge", "Ge", "Si", "Si", "Si", "Si", "Ge", "Ge", "Ge", "Ge", "Si", "Si", "Si", "Si", "Ge", "Ge", "Ge", "Ge", "Si", "Ge", "Ge", "Ge", "Si", "Si", "Ge", "Si", "Ge", "Si", "Ge", "Si", "Ge", "Si", "Si", "Ge", "Si", "Si", "Ge", "Si", "Si", "Ge", "Sc", "Sc", "Sc", "Sc", "Sc", "Ir", "Ir", "Ir", "Ir", "Ir", "Sc", "Sc", "Sc", "Sc", "Sc", "Ir", "Ir", "Ir", "Ir", "Ir", "Sc", "Sc", "Sc", "Sc", "Sc", "Ir", "Ir", "Ir", "Ir", "Ir", "Sc", "Sc", "Sc", "Sc", "Sc", "Ir", "Ir", "Ir", "Ir", "Ir", "Sc", "Sc", "Sc", "Sc", "Sc"], "cartesian_positions_angstrom": [[-6.87, -2.379, -16.077], [-6.853, -6.801, -15.935], [-10.828, -9.04, -15.773], [-2.974, -0.093, -15.786], [-3.013, -4.583, -15.769], [-8.271, -4.632, -15.059], [-0.366, -0.164, -14.933], [-4.22, -2.276, -14.893], [-8.288, -8.958, -14.743], [-4.168, -6.845, -14.665], [-5.708, -4.447, -14.178], [-5.678, -8.947, -14.054], [-5.585, -0.179, -14.03], [-1.574, -2.443, -13.985], [-6.948, -2.455, -13.777], [-6.814, -6.67, -13.556], [-9.305, -6.614, -13.498], [-3.125, -4.443, -12.902], [-2.68, 0.04, -12.81], [-11.055, -9.583, -12.585], [-7.716, -1.074, -12.07], [-7.982, -4.509, -12.014], [-5.552, -3.323, -11.907], [-5.739, -8.175, -11.819], [-5.342, -5.774, -11.792], [-5.144, -1.0, -11.77], [-3.191, -7.068, -11.711], [-1.967, -2.224, -11.466], [-8.267, -7.618, -11.388], [-11.603, -11.033, -9.99], [-3.902, 0.052, -9.91], [-5.752, -9.668, -9.865], [-9.657, -9.447, -9.848], [-3.929, -5.649, -9.824], [-2.052, -4.146, -9.781], [-6.112, -4.347, -9.726], [-8.061, -5.765, -9.661], [-7.773, -1.314, -7.949], [-5.902, -8.34, -7.853], [-3.892, -1.376, -7.948], [-5.864, -2.774, -7.907], [-1.906, -2.712, -7.884], [-9.831, -8.327, -7.771], [-3.943, -6.958, -7.813], [-7.872, -6.989, -7.663], [-7.831, -5.492, -5.83], [-3.919, -5.529, -5.889], [-3.927, -0.033, -5.921], [-0.002, -0.031, -5.906], [-9.812, -9.745, -5.856], [-5.882, -9.729, -5.89], [-5.861, -4.123, -5.9], [-1.958, -4.119, -5.909], [-5.881, -2.772, -3.921], [-1.96, -2.772, -3.921], [-5.881, -8.317, -3.921], [-9.802, -8.317, -3.921], [-7.841, -6.931, -3.921], [-3.921, -6.931, -3.921], [-3.921, -1.386, -3.921], [-7.841, -1.386, -3.921], [-3.921, 0.0, -1.96], [0.0, 0.0, -1.96], [-3.921, -5.545, -1.96], [-7.841, -5.545, -1.96], [-5.881, -4.158, -1.96], [-1.96, -4.158, -1.96], [-5.881, -9.703, -1.96], [-9.802, -9.703, -1.96], [-5.881, -8.317, 0.0], [-9.802, -8.317, 0.0], [-1.96, -2.772, 0.0], [-5.881, -2.772, 0.0], [-3.921, -1.386, 0.0], [-7.841, -1.386, 0.0], [-3.921, -6.931, 0.0], [-7.841, -6.931, 0.0], [-3.921, -5.545, 1.96], [-7.841, -5.545, 1.96], [0.0, 0.0, 1.96], [-3.921, 0.0, 1.96], [-5.881, -9.703, 1.96], [-9.802, -9.703, 1.96], [-1.96, -4.158, 1.96], [-5.881, -4.158, 1.96], [-1.96, -2.772, 3.921], [-5.881, -2.772, 3.921], [-9.802, -8.317, 3.921], [-5.881, -8.317, 3.921], [-3.921, -6.931, 3.921], [-7.841, -6.931, 3.921], [-7.841, -1.386, 3.921], [-3.921, -1.386, 3.921], [0.01, -0.002, 5.929], [-3.927, 0.003, 5.914], [-7.831, -5.533, 5.851], [-3.95, -5.568, 5.868], [-1.981, -4.208, 5.828], [-5.878, -4.163, 5.855], [-9.793, -9.685, 5.946], [-5.882, -9.708, 5.885], [-2.002, -2.78, 7.722], [-3.968, -6.929, 7.836], [-7.809, -6.854, 7.826], [-7.846, -1.487, 7.84], [-5.843, -2.812, 7.827], [-9.783, -8.2, 7.888], [-3.949, -1.376, 7.882], [-5.918, -8.36, 7.869], [-1.941, -4.047, 9.721], [-7.728, -5.385, 9.768], [-5.988, -9.882, 9.75], [-3.784, -5.58, 9.822], [-5.706, -4.076, 9.847], [-0.396, -0.558, 10.014], [-3.889, -0.482, 10.154], [-9.621, -8.745, 10.212], [-2.176, -1.991, 11.232], [-10.16, -11.018, 11.249], [-7.652, -7.073, 11.504], [-3.314, -7.25, 11.47], [-5.527, -8.345, 11.546], [-7.112, -2.952, 11.63], [-5.287, -5.822, 12.495], [-9.228, -4.42, 12.551], [-4.833, -1.949, 12.577], [-5.132, -10.85, 12.631], [-9.158, -8.778, 12.829], [-2.417, -2.001, 13.615], [-10.375, -10.912, 13.641], [-2.656, -6.426, 13.648], [-6.554, -8.602, 13.685], [-6.473, -4.066, 13.771], [-3.946, -8.574, 14.479], [-7.744, -1.972, 14.541], [-7.816, -6.371, 14.521], [-7.727, -10.873, 14.606], [-3.84, -4.15, 14.637], [-5.134, -10.837, 15.475], [-9.096, -4.183, 15.503], [-5.212, -6.356, 15.463], [-5.136, -1.949, 15.532], [-9.104, -8.617, 15.535], [-2.531, -1.958, 16.5], [-10.383, -10.832, 16.473], [-6.49, -8.6, 16.444], [-2.576, -6.393, 16.462], [-6.495, -4.167, 16.499], [-7.778, -10.823, 17.425], [-3.87, -8.617, 17.33], [-7.829, -6.394, 17.383], [-3.866, -4.148, 17.418], [-7.774, -1.954, 17.405], [-9.111, -4.16, 18.363], [-5.172, -1.941, 18.372], [-5.174, -10.826, 18.305], [-9.109, -8.617, 18.357], [-5.198, -6.391, 18.241], [-2.564, -1.911, 19.353], [-10.394, -10.833, 19.34], [-6.508, -8.618, 19.237], [-2.6, -6.37, 19.278], [-6.497, -4.185, 19.281], [-7.858, -6.374, 20.184], [-3.873, -4.114, 20.209], [-7.791, -1.951, 20.208], [-7.848, -10.847, 20.28], [-3.853, -8.628, 20.138]]}, "structure_relaxed_in_r2scan": {"lattice_angstrom": [[-7.841, 0.0, 0.0], [-3.921, -11.089, 0.0], [1.67, -3.964, 37.047]], "species": ["Ir", "Ir", "Ir", "Ir", "Ir", "Sc", "Sc", "Sc", "Sc", "Sc", "Ir", "Ir", "Ir", "Ir", "Si", "Si", "Ir", "Sc", "Sc", "Sc", "Ir", "Sc", "Si", "Si", "Ir", "Ge", "Ge", "Ge", "Ge", "Si", "Si", "Ge", "Ge", "Si", "Ge", "Ge", "Si", "Ge", "Si", "Ge", "Si", "Si", "Si", "Ge", "Ge", "Si", "Si", "Si", "Si", "Ge", "Ge", "Ge", "Ge", "Si", "Si", "Si", "Si", "Ge", "Ge", "Ge", "Ge", "Si", "Si", "Si", "Si", "Ge", "Ge", "Ge", "Ge", "Si", "Si", "Si", "Si", "Ge", "Ge", "Ge", "Ge", "Si", "Si", "Si", "Si", "Ge", "Ge", "Ge", "Ge", "Si", "Si", "Si", "Si", "Ge", "Ge", "Ge", "Ge", "Si", "Si", "Si", "Si", "Ge", "Ge", "Ge", "Ge", "Si", "Ge", "Ge", "Ge", "Si", "Si", "Ge", "Si", "Ge", "Si", "Ge", "Si", "Ge", "Si", "Si", "Ge", "Si", "Si", "Ge", "Si", "Si", "Ge", "Sc", "Sc", "Sc", "Sc", "Sc", "Ir", "Ir", "Ir", "Ir", "Ir", "Sc", "Sc", "Sc", "Sc", "Sc", "Ir", "Ir", "Ir", "Ir", "Ir", "Sc", "Sc", "Sc", "Sc", "Sc", "Ir", "Ir", "Ir", "Ir", "Ir", "Sc", "Sc", "Sc", "Sc", "Sc", "Ir", "Ir", "Ir", "Ir", "Ir", "Sc", "Sc", "Sc", "Sc", "Sc"], "cartesian_positions_angstrom": [[-6.857, -2.412, -16.082], [-6.837, -6.824, -15.956], [-10.817, -9.077, -15.81], [-2.957, -0.105, -15.82], [-2.978, -4.614, -15.793], [-8.239, -4.66, -15.064], [-0.366, -0.196, -14.944], [-4.179, -2.293, -14.908], [-8.282, -8.97, -14.756], [-4.12, -6.886, -14.734], [-5.68, -4.483, -14.16], [-5.667, -8.955, -14.059], [-5.576, -0.209, -14.038], [-1.531, -2.495, -13.979], [-6.895, -2.473, -13.788], [-6.793, -6.666, -13.581], [-9.312, -6.572, -13.415], [-3.114, -4.474, -12.914], [-2.663, 0.016, -12.828], [-11.089, -9.606, -12.64], [-7.69, -1.123, -12.071], [-7.956, -4.478, -12.049], [-5.484, -3.327, -11.908], [-5.692, -8.179, -11.835], [-5.378, -5.774, -11.713], [-5.16, -0.993, -11.769], [-3.185, -7.131, -11.67], [-1.972, -2.195, -11.45], [-8.139, -7.485, -11.365], [-11.658, -11.077, -9.996], [-4.011, 0.085, -9.884], [-5.805, -9.703, -9.896], [-9.779, -9.421, -9.87], [-3.86, -5.668, -9.826], [-2.031, -4.121, -9.785], [-6.07, -4.325, -9.693], [-8.016, -5.7, -9.606], [-7.784, -1.324, -7.953], [-5.919, -8.346, -7.874], [-3.906, -1.357, -7.933], [-5.854, -2.768, -7.879], [-1.921, -2.709, -7.864], [-9.863, -8.333, -7.769], [-3.96, -6.943, -7.803], [-7.9, -7.003, -7.655], [-7.838, -5.5, -5.83], [-3.931, -5.527, -5.877], [-3.932, -0.02, -5.91], [-0.005, -0.034, -5.907], [-9.822, -9.742, -5.852], [-5.885, -9.722, -5.896], [-5.872, -4.131, -5.89], [-1.967, -4.127, -5.9], [-5.881, -2.772, -3.921], [-1.96, -2.772, -3.921], [-5.881, -8.317, -3.921], [-9.802, -8.317, -3.921], [-7.841, -6.931, -3.921], [-3.921, -6.931, -3.921], [-3.921, -1.386, -3.921], [-7.841, -1.386, -3.921], [-3.921, 0.0, -1.96], [0.0, 0.0, -1.96], [-3.921, -5.545, -1.96], [-7.841, -5.545, -1.96], [-5.881, -4.158, -1.96], [-1.96, -4.158, -1.96], [-5.881, -9.703, -1.96], [-9.802, -9.703, -1.96], [-5.881, -8.317, 0.0], [-9.802, -8.317, 0.0], [-1.96, -2.772, 0.0], [-5.881, -2.772, 0.0], [-3.921, -1.386, 0.0], [-7.841, -1.386, 0.0], [-3.921, -6.931, 0.0], [-7.841, -6.931, 0.0], [-3.921, -5.545, 1.96], [-7.841, -5.545, 1.96], [0.0, 0.0, 1.96], [-3.921, 0.0, 1.96], [-5.881, -9.703, 1.96], [-9.802, -9.703, 1.96], [-1.96, -4.158, 1.96], [-5.881, -4.158, 1.96], [-1.96, -2.772, 3.921], [-5.881, -2.772, 3.921], [-9.802, -8.317, 3.921], [-5.881, -8.317, 3.921], [-3.921, -6.931, 3.921], [-7.841, -6.931, 3.921], [-7.841, -1.386, 3.921], [-3.921, -1.386, 3.921], [0.006, -0.004, 5.922], [-3.923, -0.0, 5.904], [-7.829, -5.538, 5.852], [-3.956, -5.568, 5.864], [-1.981, -4.213, 5.827], [-5.881, -4.158, 5.86], [-9.794, -9.698, 5.933], [-5.885, -9.706, 5.881], [-1.982, -2.804, 7.725], [-3.968, -6.936, 7.831], [-7.829, -6.871, 7.83], [-7.842, -1.487, 7.836], [-5.836, -2.821, 7.836], [-9.799, -8.232, 7.872], [-3.929, -1.393, 7.862], [-5.926, -8.362, 7.862], [-1.951, -4.047, 9.742], [-7.734, -5.397, 9.754], [-5.986, -9.883, 9.761], [-3.794, -5.589, 9.807], [-5.722, -4.075, 9.883], [-0.397, -0.556, 10.014], [-3.882, -0.526, 10.14], [-9.629, -8.781, 10.2], [-2.123, -1.999, 11.234], [-10.181, -11.037, 11.264], [-7.622, -7.088, 11.474], [-3.303, -7.241, 11.457], [-5.516, -8.308, 11.52], [-7.123, -2.859, 11.646], [-5.244, -5.8, 12.514], [-9.18, -4.408, 12.554], [-4.807, -1.952, 12.534], [-5.151, -10.801, 12.636], [-9.173, -8.762, 12.811], [-2.41, -1.967, 13.598], [-10.403, -10.888, 13.629], [-2.65, -6.398, 13.624], [-6.574, -8.582, 13.66], [-6.447, -4.043, 13.775], [-3.938, -8.55, 14.506], [-7.741, -1.954, 14.548], [-7.805, -6.35, 14.531], [-7.742, -10.85, 14.589], [-3.83, -4.113, 14.633], [-5.133, -10.814, 15.467], [-9.1, -4.162, 15.498], [-5.2, -6.321, 15.47], [-5.132, -1.919, 15.54], [-9.099, -8.598, 15.526], [-2.529, -1.929, 16.493], [-10.382, -10.804, 16.475], [-6.491, -8.577, 16.437], [-2.568, -6.363, 16.451], [-6.492, -4.142, 16.492], [-7.773, -10.798, 17.418], [-3.867, -8.587, 17.339], [-7.818, -6.367, 17.385], [-3.862, -4.129, 17.419], [-7.772, -1.929, 17.402], [-9.108, -4.137, 18.358], [-5.162, -1.919, 18.363], [-5.173, -10.796, 18.306], [-9.1, -8.59, 18.347], [-5.189, -6.362, 18.248], [-2.559, -1.894, 19.334], [-10.39, -10.811, 19.326], [-6.493, -8.589, 19.238], [-2.59, -6.348, 19.277], [-6.494, -4.16, 19.284], [-7.845, -6.354, 20.186], [-3.871, -4.092, 20.216], [-7.794, -1.922, 20.206], [-7.825, -10.824, 20.268], [-3.835, -8.598, 20.148]]}}], "notes_on_the_results": {"notes": ["in all of its cells the two crystals have mixed, so the interface isn't abrupt: the barrier there is that of the mixed layer found, and not of the contact's own crystal and face, and the interface energy includes the heat of that reaction, as far as this thin cell and short search let it go", "the search could add or remove atoms at the chemical potentials given, as if from a reservoir, and the interface energy includes what that gained; had the two crystals been their only source, with pure elements left over, the same cells would give 0.83 J/m², or less if those elements reacted in turn"]}, "run_times": ["structure search with the learned potential PET-MAD, 4 runs (87 to 188 atoms): 413 to 735 s each on 16 vCPUs (AMD EPYC, Intel Xeon).", "r²SCAN relaxation in our DFT code, 2 runs (87 to 168 atoms): 50 to 219 s each on 16 vCPUs (AMD EPYC).", "r²SCAN single point in our DFT code (87 atoms): 443 s on 16 vCPUs (Intel Xeon).", "r²SCAN single point in our DFT code (168 atoms): 202 s on 16 vCPUs (AMD EPYC)."]}